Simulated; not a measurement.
{"formula": "EuAu2AlSi", "space_group": "P4/nmm", "property": "relaxed structure and formation energy", "method": {"name": "r²SCAN", "program": "our DFT code", "known_error": "On alloys and other crystals with few anions or none in our tests, it missed measured formation enthalpies by 0.05 eV per atom and volumes by 1.5% on average. Its competing phases and elements may have used any of our builds. Put on one zero, their energies agreed within 0.13 meV per atom in nine of ten, but about one magnetic run in fifty ended in another state."}, "notes": ["A learned potential took the relaxation's first steps, and DFT finished it. No distortion of lower symmetry was looked for, except any that an order of spins or orbitals brings, so the crystal may be unstable against one.", "The values with spin–orbit coupling rest on a further run, with no atom moved and the spins started along c. All the others leave it out. In our tests on six compounds, our DFT code and VASP differed by 0.01 eV per atom on average in the coupling's effect on the formation energy.", "The hull is built from a list of measured and predicted phases of these elements, in the same method. Most of those were relaxed by a learned potential and then loosely by DFT, which in a few left the potential's cell as it was.", "In our tests the cohesive energies of 22 transition metals missed by 0.4 eV per atom on average, and a compound carries its elements' errors in proportion.", "The states at the Fermi level are averaged over about 0.1 eV.", "A label such as Au1 counts that element's sites, in the structure's order.", "Our list of phases has no other structure of this formula, so none was compared.", "r²SCAN puts Eu's filled 4f levels too high, which narrows the gap of a compound of divalent Eu or closes it, and its volume can be 5% too small.", "r²SCAN can choose the wrong magnetic order in a metal."], "caution": "Some of these results are doubtful; see the notes after them.", "structure": {"origin_choice": 2, "cell": {"a": 4.344, "c": 10.501}, "sites": [["Eu", "2c", 0.25, 0.25, 0.2406], ["Au", "2a", 0.75, 0.25, 0], ["Au", "2c", 0.25, 0.25, 0.6346], ["Al", "2b", 0.75, 0.25, 0.5], ["Si", "2c", 0.25, 0.25, 0.8671]], "relaxed_in": "r²SCAN", "before_relaxation": {"source": "a guess, made by putting other elements into another crystal's structure, and relaxing or resizing it with learned potentials", "space_group": "P4/nmm", "origin_choice": 2, "cell": {"a": 4.33, "c": 10.538}, "sites": [["Eu", "2c", 0.25, 0.25, 0.2398], ["Au", "2a", 0.75, 0.25, 0], ["Au", "2c", 0.25, 0.25, 0.6346], ["Al", "2b", 0.75, 0.25, 0.5], ["Si", "2c", 0.25, 0.25, 0.8673]]}}, "values": {"formation_energy_eV_per_atom": -0.689, "energy_above_hull_meV_per_atom": 0, "cohesive_energy_eV_per_atom": 4.15, "band_gap_eV": 0.0, "states_at_fermi_level_per_eV_per_atom": 0.5, "unenhanced_sommerfeld_coefficient_mJ_per_K2_per_mol_of_atoms": 1.17, "density_g_per_cm3": 10.07, "volume_Å3_per_atom": 19.81, "magnetic_order": "antiferromagnetic", "kind_of_order_is_decided_in_this_method": true, "net_moment_μB_per_formula_unit": 0.0, "formation_energy_with_spin_orbit_eV_per_atom": -0.725, "band_gap_with_spin_orbit_eV": 0.0, "states_at_fermi_level_with_spin_orbit_per_eV_per_atom": 0.67, "dimensions_of_bonding": 3, "is_polar": false, "nearest_neighbours_Å": {"Au–Si": 2.44, "Au–Al": 2.59, "Eu–Si": 3.27}, "neighbours": {"Eu": "4 Si at 3.27 Å, 8 Au (4 at 3.33 and 4 at 3.34 Å) and 4 Al at 3.48 Å [1 more Si at 3.92 Å]", "Au1": "4 Si at 2.58 Å, 4 Au at 3.07 Å and 4 Eu at 3.33 Å", "Au2": "1 Si at 2.44 Å, 4 Al at 2.59 Å and 4 Eu at 3.34 Å", "Al": "4 Au at 2.59 Å, 4 Al at 3.07 Å and 4 Eu at 3.48 Å [distorted cuboctahedron]", "Si": "5 Au (1 at 2.44 and 4 at 2.58 Å) and 4 Eu at 3.27 Å [1 more Eu at 3.92 Å]"}, "lowest_mixture_of_other_formulas": [{"formula": "Eu2Au6Al3", "space_group": "R-3c", "share_of_atoms": 0.376, "formation_energy_eV_per_atom": -0.718, "structure_is_from": "the Materials Project"}, {"formula": "EuAu2Si2", "space_group": "I4/mmm", "share_of_atoms": 0.268, "formation_energy_eV_per_atom": -0.584, "structure_is_from": "the Materials Project"}, {"formula": "Eu2Au3Al4Si2", "space_group": "Cmmm", "share_of_atoms": 0.268, "formation_energy_eV_per_atom": -0.671, "structure_is_by_analogy": true}, {"formula": "Eu2AuSi3", "space_group": "Fmmm", "share_of_atoms": 0.088, "formation_energy_eV_per_atom": -0.758, "structure_is_by_analogy": true}], "energy_above_that_mixture_meV_per_atom": -16}, "notes_on_the_results": {"notes": ["The formation energy is relative to distorted bcc Eu (antiferromagnetic in r²SCAN), fcc Au, fcc Al and diamond Si.", "The relaxed crystal is itself among the listed phases, one built by analogy with a form of EuPt₂AlSi.", "Spin–orbit coupling's change in the states at the Fermi level is so large that it may come from a sharp peak in the density of states, and is then unreliable."]}, "run_times": {"relaxation_and_ground_state": ["The learned potential PET-OMat, first guess at the structure, which DFT may not use (10 atoms): 11 s on 4 vCPUs (AMD EPYC).", "Our DFT code, r²SCAN single point, 4 runs (10 atoms, spin-polarised): from 8 s (64 k-points) to 20 s (432 k-points) on 4 vCPUs (AMD EPYC), summing to 57 s.", "Our DFT code, r²SCAN single point, 5 runs (20 atoms, spin-polarised): from 11 s to 34 s (both of those: 128 k-points, light settings) on 16 vCPUs, summing to 2.0 min.", "Our DFT code, r²SCAN relaxation (10 atoms, 196 k-points, spin-polarised, 5 steps): 7 s on 16 vCPUs (AMD EPYC).", "Our DFT code, r²SCAN single point with band energies (20 atoms, 216 k-points, bands at 107 k-points, spin-polarised): 43 s on 16 vCPUs (AMD EPYC).", "Our DFT code, r²SCAN single point with density of states (20 atoms, 75 k-points, 600-point k-mesh for the density of states, spin-polarised): 42 s on 16 vCPUs (Intel Xeon).", "Our DFT code, r²SCAN+SOC single point with density of states (20 atoms, 75 k-points, 600-point k-mesh for the density of states): 1.8 min on 16 vCPUs (AMD EPYC).", "Together these used 90 vCPU-minutes."]}}